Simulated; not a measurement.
{"material": "amorphous Al₀.₉In₀.₁O₁.₅ on GaN", "family": "amorphous insulators on GaN and silicon carbide", "design": {"channel": "GaN", "host": "Al", "guest": "In", "share": 0.1, "nitrogen": 0}, "what": "one cell of amorphous Al₀.₉In₀.₁O₁.₅", "formula": "Al45In5O75", "method": "Quenched from the melt with the learned potential PET-MAD, which also gave the vibrations, and relaxed with its cell in r²SCAN (our DFT code). The gap with vibrations is from one snapshot, so its difference from the gap at rest is noisy. A gap is at Γ. It passes over one filled level for every 20 anions, and up to as many empty ones that are spread over fewer than ten atoms. Our DFT code is version 0.2.0, and VASP is version 6.6.1, in our patched build r10. PET-MAD gives forces in two ways, as the gradient of its energy and by a quicker direct prediction, which needn't agree with it. This cell was quenched with the gradient, and the glasses in the method's own check against measurements with the direct forces. The optical permittivity is from r²SCAN in VASP.", "check_against_measurements": {"summary": "Barriers for holes were compared with 18 photoemission values from three groups, mostly of simple oxides on GaN. A change of insulator within one group's values was 0.63 eV off, against 1.03 eV for predicting no change, but among the metal oxides alone it was hardly better than predicting no change. Barriers for electrons failed the same check (1.6 eV off, no better than no change), and oxynitrides, the interface's own dipole and the other properties are unchecked.", "properties": {"barrier for holes": {"bar": "missed, with an error in a change of 0.63 eV, where 0.5 was allowed and predicting no change gives 1.03", "least_change_taken_as_resolved": "0.65 eV"}}, "failed": {"barrier for electrons": "an error in a change of 1.63 eV, against a bar of 0.50 and 1.60 for predicting no change"}}, "known_limit": "Against 12 measured cases on GaN and SiC, ten of this method's conduction edges were within about 0.8 eV, as often high as low. MgO's was about 3 eV too low, and that of an oxide of Al and Ti 1.5 eV too high. So a change in the barrier for electrons between insulators was no better than predicting none.", "caveats": ["By our own rule, a cell is partly crystallised if its cations' strongest Bragg peak is over half a perfect crystal's. Glassy ones have 0.15 to 0.4 of it, and some lie between.", "The hybrid's gaps of these glasses can miss those of real films by about 2 eV either way. Silica's is 9.9 eV against a measured 8.9 (Afanas'ev and Stesmans, 2000), and MgO's barriers on GaN are 2.3 eV for holes and 0.1 for electrons, against a measured 1.2 and 2.8 (Supardan and colleagues, 2019)."], "quench_ps": 14.1, "partly_crystallised": false, "density_g_cm3": 3.442, "optical_permittivity_zz": 2.85, "gap_ev": {"r2scan": 3.659, "hse06": 4.737, "dielectric_dependent_pbe0": 6.492, "dielectric_dependent_pbe0_with_vibrations": 6.275}, "cations": {"Al": {"anions_around": 4.467, "median_bond_angstrom": 1.805}, "In": {"anions_around": 5.6, "median_bond_angstrom": 2.18}}, "largest_force_left_ev_angstrom": 0.046, "structure_from_learned_potential": {"lattice_angstrom": [[11.302, 0.0, 0.0], [0.0, 11.302, 0.0], [0.0, 0.0, 11.302]], "sites_fractional": [["Al", 0.5379, 0.4669, 0.3281], ["O", 0.5892, 0.7701, 0.0433], ["O", 0.1144, 0.8793, 0.412], ["O", 0.008, 0.0029, 0.9506], ["Al", 0.2112, 0.8201, 0.7807], ["Al", 0.9807, 0.7965, 0.7236], ["O", 0.1753, 0.5591, 0.9258], ["Al", 0.8489, 0.9487, 0.8863], ["Al", 0.6375, 0.8011, 0.8889], ["Al", 0.1565, 0.2032, 0.4492], ["Al", 0.4415, 0.1213, 0.0723], ["O", 0.6936, 0.4644, 0.283], ["O", 0.8396, 0.0787, 0.5389], ["O", 0.5107, 0.0774, 0.6818], ["O", 0.931, 0.9657, 0.2884], ["Al", 0.4373, 0.0164, 0.8077], ["Al", 0.074, 0.8875, 0.0246], ["O", 0.9458, 0.3082, 0.6898], ["Al", 0.6111, 0.9752, 0.4024], ["Al", 0.4709, 0.4345, 0.9373], ["O", 0.1525, 0.9202, 0.1538], ["Al", 0.3434, 0.0386, 0.4364], ["O", 0.3949, 0.1892, 0.4431], ["O", 0.6257, 0.1252, 0.4735], ["O", 0.7239, 0.8873, 0.791], ["O", 0.7193, 0.2177, 0.6695], ["O", 0.8886, 0.5588, 0.7539], ["In", 0.7098, 0.0088, 0.6581], ["O", 0.0971, 0.9018, 0.6963], ["O", 0.9533, 0.24, 0.9108], ["In", 0.6544, 0.3197, 0.156], ["O", 0.3632, 0.4441, 0.3427], ["O", 0.4207, 0.5136, 0.8106], ["Al", 0.8202, 0.4085, 0.3712], ["O", 0.4916, 0.3107, 0.8473], ["O", 0.9345, 0.4799, 0.2798], ["O", 0.3049, 0.6684, 0.3861], ["O", 0.7172, 0.6245, 0.6002], ["O", 0.8183, 0.1488, 0.1341], ["Al", 0.6284, 0.3059, 0.77], ["Al", 0.2456, 0.6811, 0.0028], ["O", 0.8945, 0.817, 0.5997], ["O", 0.5239, 0.3157, 0.2823], ["Al", 0.3028, 0.9223, 0.1932], ["Al", 0.2094, 0.4614, 0.0434], ["Al", 0.9176, 0.1366, 0.2672], ["In", 0.96, 0.957, 0.4883], ["Al", 0.9519, 0.4636, 0.1241], ["Al", 0.1856, 0.5955, 0.6533], ["Al", 0.1573, 0.73, 0.4065], ["O", 0.7193, 0.3705, 0.4956], ["O", 0.397, 0.122, 0.9195], ["O", 0.1837, 0.8126, 0.9395], ["O", 0.3012, 0.7095, 0.7113], ["O", 0.6619, 0.4572, 0.7318], ["O", 0.8108, 0.6612, 0.1382], ["Al", 0.3549, 0.6396, 0.2368], ["O", 0.0895, 0.6879, 0.7556], ["O", 0.5769, 0.6945, 0.7799], ["Al", 0.851, 0.2154, 0.7746], ["Al", 0.1003, 1.0, 0.2864], ["O", 0.5926, 0.1497, 0.0917], ["O", 0.7456, 0.6702, 0.9084], ["O", 0.96, 0.5573, 0.9888], ["O", 0.4141, 0.9717, 0.0997], ["Al", 0.7036, 0.0349, 0.1258], ["Al", 0.3692, 0.2829, 0.3084], ["O", 0.2972, 0.9586, 0.7625], ["Al", 0.4509, 0.8323, 0.0269], ["Al", 0.3646, 0.5375, 0.4649], ["O", 0.6719, 0.9741, 0.2622], ["O", 0.3851, 0.7081, 0.9426], ["O", 0.524, 0.5272, 0.478], ["O", 0.2085, 0.2634, 0.3146], ["Al", 0.876, 0.6967, 0.994], ["O", 0.2681, 0.3124, 0.7662], ["Al", 0.0669, 0.1381, 0.9105], ["O", 0.092, 0.4715, 0.7176], ["Al", 0.7592, 0.2114, 0.5017], ["Al", 0.723, 0.6029, 0.7649], ["O", 0.5819, 0.4568, 0.0393], ["In", 0.6415, 0.6131, 0.1198], ["In", 0.903, 0.7839, 0.2445], ["O", 0.4614, 0.9474, 0.4246], ["O", 0.9163, 0.4795, 0.4954], ["Al", 0.1167, 0.3023, 0.6987], ["O", 0.5032, 0.3263, 0.6241], ["Al", 0.6412, 0.4816, 0.5738], ["Al", 0.8352, 0.2463, 0.0066], ["O", 0.5022, 0.9015, 0.8879], ["Al", 0.3113, 0.2522, 0.905], ["O", 0.2278, 0.074, 0.54], ["Al", 0.1729, 0.2336, 0.1567], ["O", 0.7571, 0.947, 0.0114], ["O", 0.8389, 0.2461, 0.3577], ["O", 0.1419, 0.3092, 0.551], ["O", 0.06, 0.6776, 0.2988], ["Al", 0.4281, 0.6668, 0.7966], ["O", 0.3503, 0.7777, 0.1585], ["O", 0.3096, 0.5022, 0.6043], ["Al", 0.1841, 0.0322, 0.6814], ["O", 0.1852, 0.2004, 0.9896], ["O", 0.0977, 0.3825, 0.1138], ["O", 0.2632, 0.0177, 0.307], ["O", 0.0554, 0.1342, 0.1864], ["Al", 0.3866, 0.3979, 0.7062], ["O", 0.1162, 0.1476, 0.7593], ["O", 0.6879, 0.8801, 0.5048], ["O", 0.9248, 0.8057, 0.8663], ["Al", 0.7714, 0.7495, 0.5246], ["O", 0.7359, 0.2618, 0.884], ["O", 0.5021, 0.5951, 0.2395], ["Al", 0.0324, 0.5617, 0.8452], ["O", 0.0417, 0.1085, 0.4012], ["O", 0.828, 0.3738, 0.0911], ["O", 0.8608, 0.0616, 0.7793], ["O", 0.9762, 0.7863, 0.0783], ["Al", 0.9415, 0.4571, 0.6453], ["O", 0.8514, 0.6971, 0.4007], ["Al", 0.5056, 0.1833, 0.558], ["Al", 0.9745, 0.5868, 0.3963], ["O", 0.1077, 0.6343, 0.52], ["O", 0.3345, 0.3823, 0.9972], ["O", 0.3438, 0.2078, 0.1599], ["O", 0.2579, 0.5822, 0.1283]]}, "structure_after_r2scan": {"lattice_angstrom": [[11.43, 0.26, -0.139], [0.26, 11.31, 0.14], [-0.139, 0.14, 11.159]], "sites_fractional": [["Al", 0.5369, 0.4627, 0.328], ["O", 0.5904, 0.7619, 0.0431], ["O", 0.1154, 0.8786, 0.4127], ["O", 0.0106, 0.0011, 0.9508], ["Al", 0.213, 0.8207, 0.778], ["Al", 0.9821, 0.8043, 0.7251], ["O", 0.1767, 0.5592, 0.9234], ["Al", 0.8464, 0.9491, 0.893], ["Al", 0.6314, 0.7953, 0.8855], ["Al", 0.1537, 0.2046, 0.4466], ["Al", 0.4432, 0.1159, 0.076], ["O", 0.6924, 0.4644, 0.2804], ["O", 0.8414, 0.0794, 0.5388], ["O", 0.5068, 0.074, 0.6805], ["O", 0.9335, 0.9733, 0.2851], ["Al", 0.4346, 0.0157, 0.8066], ["Al", 0.0738, 0.8809, 0.0266], ["O", 0.9441, 0.3077, 0.6895], ["Al", 0.6127, 0.9797, 0.4032], ["Al", 0.4709, 0.4263, 0.942], ["O", 0.1532, 0.9181, 0.1546], ["Al", 0.3457, 0.0393, 0.4351], ["O", 0.3958, 0.1869, 0.4429], ["O", 0.626, 0.1278, 0.4742], ["O", 0.7153, 0.8973, 0.8056], ["O", 0.7186, 0.2182, 0.6679], ["O", 0.8868, 0.5563, 0.7552], ["In", 0.7128, 0.0105, 0.6594], ["O", 0.0956, 0.9067, 0.6932], ["O", 0.9532, 0.2372, 0.9116], ["In", 0.6607, 0.3101, 0.1628], ["O", 0.365, 0.4412, 0.3436], ["O", 0.42, 0.5114, 0.813], ["Al", 0.823, 0.4127, 0.372], ["O", 0.4961, 0.309, 0.8469], ["O", 0.9357, 0.48, 0.2812], ["O", 0.3002, 0.665, 0.3837], ["O", 0.7173, 0.6308, 0.5976], ["O", 0.8116, 0.1605, 0.1369], ["Al", 0.6274, 0.309, 0.7652], ["Al", 0.2491, 0.6775, 0.9979], ["O", 0.8945, 0.8203, 0.5987], ["O", 0.5274, 0.3126, 0.2844], ["Al", 0.3034, 0.9207, 0.1938], ["Al", 0.2116, 0.4612, 0.0459], ["Al", 0.9209, 0.143, 0.269], ["In", 0.9623, 0.9581, 0.4865], ["Al", 0.9547, 0.4667, 0.1243], ["Al", 0.1819, 0.5926, 0.6524], ["Al", 0.1518, 0.7269, 0.4011], ["O", 0.7217, 0.3755, 0.4949], ["O", 0.3968, 0.1211, 0.9197], ["O", 0.1806, 0.8098, 0.9359], ["O", 0.2966, 0.7069, 0.7078], ["O", 0.662, 0.4598, 0.7274], ["O", 0.8117, 0.6633, 0.1368], ["Al", 0.3554, 0.6377, 0.2364], ["O", 0.0861, 0.6869, 0.7505], ["O", 0.5728, 0.6931, 0.7759], ["Al", 0.8513, 0.215, 0.7737], ["Al", 0.1008, 0.999, 0.2855], ["O", 0.591, 0.1442, 0.0949], ["O", 0.7477, 0.6717, 0.9039], ["O", 0.964, 0.5598, 0.9879], ["O", 0.415, 0.9675, 0.1033], ["Al", 0.71, 0.0374, 0.1308], ["Al", 0.3716, 0.2821, 0.3075], ["O", 0.2969, 0.9559, 0.7618], ["Al", 0.4507, 0.8271, 0.0288], ["Al", 0.3634, 0.5332, 0.4664], ["O", 0.6846, 0.9725, 0.2688], ["O", 0.3855, 0.7067, 0.9401], ["O", 0.522, 0.5268, 0.4775], ["O", 0.2104, 0.264, 0.3141], ["Al", 0.8764, 0.6987, 0.9933], ["O", 0.2686, 0.31, 0.7657], ["Al", 0.0683, 0.1344, 0.9144], ["O", 0.0896, 0.4692, 0.7177], ["Al", 0.7569, 0.2137, 0.5008], ["Al", 0.7238, 0.6016, 0.7641], ["O", 0.5829, 0.4497, 0.0431], ["In", 0.6483, 0.6024, 0.1251], ["In", 0.8888, 0.7973, 0.237], ["O", 0.466, 0.9503, 0.4141], ["O", 0.9108, 0.4865, 0.4952], ["Al", 0.1169, 0.3022, 0.6982], ["O", 0.5015, 0.3226, 0.6257], ["Al", 0.6474, 0.492, 0.5694], ["Al", 0.8381, 0.257, 0.0055], ["O", 0.4982, 0.8979, 0.89], ["Al", 0.3048, 0.2494, 0.9094], ["O", 0.2306, 0.0752, 0.5383], ["Al", 0.1727, 0.2327, 0.1583], ["O", 0.7766, 0.9454, 0.0303], ["O", 0.8362, 0.2501, 0.3564], ["O", 0.1335, 0.3087, 0.5482], ["O", 0.0507, 0.682, 0.2953], ["Al", 0.4273, 0.6634, 0.7941], ["O", 0.3499, 0.7756, 0.1558], ["O", 0.3071, 0.4982, 0.6055], ["Al", 0.1829, 0.0341, 0.6794], ["O", 0.1843, 0.1979, 0.9923], ["O", 0.1016, 0.3846, 0.1135], ["O", 0.2606, 0.0161, 0.3069], ["O", 0.0536, 0.1402, 0.1834], ["Al", 0.3888, 0.3925, 0.7121], ["O", 0.1182, 0.148, 0.7618], ["O", 0.6854, 0.8854, 0.5135], ["O", 0.9226, 0.807, 0.8654], ["Al", 0.7734, 0.7546, 0.524], ["O", 0.738, 0.2658, 0.8822], ["O", 0.5012, 0.5918, 0.2367], ["Al", 0.0318, 0.5632, 0.8434], ["O", 0.0416, 0.1115, 0.3997], ["O", 0.8328, 0.382, 0.0901], ["O", 0.8588, 0.0599, 0.7815], ["O", 0.9772, 0.7836, 0.0791], ["Al", 0.9389, 0.4574, 0.6463], ["O", 0.847, 0.7057, 0.3966], ["Al", 0.5053, 0.1828, 0.5596], ["Al", 0.9715, 0.591, 0.3939], ["O", 0.1038, 0.6305, 0.5151], ["O", 0.3348, 0.3775, 0.9977], ["O", 0.3468, 0.2048, 0.1628], ["O", 0.2618, 0.5799, 0.1275]]}, "run_times": ["r²SCAN and HSE06 on the channel's crystal in our DFT code (4 atoms): 11 s on 16 vCPUs (Intel Xeon).", "melt and quench of the insulator on the channel with PET-MAD, 10 runs (302 atoms): 1,565 to 1,977 s each on 16 vCPUs (AMD EPYC).", "r²SCAN relaxation of the stack in our DFT code, 10 runs (392 atoms): 258 to 489 s each on 16 vCPUs (AMD EPYC, Intel Xeon).", "melt, quench and vibrations of the glass with PET-MAD, on its energy's gradient, 6 runs (125 atoms): 4,369 to 4,657 s each on 4 vCPUs (AMD EPYC).", "r²SCAN relaxation of the glass in our DFT code, 6 runs (125 atoms): 90 to 124 s each on 16 vCPUs (AMD EPYC, Intel Xeon).", "levels of the glass in our DFT code, once with HSE06 and twice with dielectric-dependent PBE0, 6 runs (125 atoms): 134 to 302 s each on 16 vCPUs (AMD EPYC)."]}